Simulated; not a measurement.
{"formula": "AuZn2", "space_group": "Cmcm", "property": "Mössbauer parameters", "of": {"nucleus": "197Au"}, "method": {"name": "r²SCAN", "program": "dft", "known_error": "Those of linear gold(I) were 11 to 38% too small, and those of square-planar gold(III) up to 1.9 mm/s off, most of all where the measured one is near zero."}, "notes": ["Spin–orbit coupling is left out, which can move the gradients at and beside Au. In our tests it moved some heavy elements' by next to nothing, and Bi's in Bi₂Se₃ by over half."], "caution": "The crystal's structure or ground state is in some doubt; see the notes after the results.", "structure": {"cell": {"a": 3.017, "b": 14.099, "c": 4.301}, "sites": [["Au", "4c", 0, 0.1117, 0.25], ["Zn", "4c", 0, 0.4435, 0.25], ["Zn", "4c", 0, 0.772, 0.25]], "relaxed_in": "r²SCAN", "starting_structure": "a calculated one from the Open Quantum Materials Database"}, "values": {"sites": {"Au": {"isomer_shift_mm_per_s": null, "quadrupole_splitting_mm_per_s": 0.13, "Vzz_1e21_V_per_m2": 1.21, "asymmetry": 0.1, "Vzz_axis": "along a (towards a neighbouring Au)"}}}, "ground_state": {"method": "r²SCAN", "program": "dft", "energy_above_hull_meV_per_atom": 20, "magnetic_order": "none"}, "notes_on_the_results": {"notes": ["The parameters are for atoms at rest. Velocities are for the γ ray of 77.3 keV. The splitting has the sign of eQVzz, for the ground level's tabulated quadrupole moment Q of +547 mb (Stone, IAEA, INDC(NDS)-0833, 2021).", "At Au the isomer shift comes out as +2.22 mm/s.", "At Au, a coarser mesh of k-points changes the quadrupole splitting by 0.03 mm/s.", "By Löwdin's projections in the DFT code, Au's d orbitals hold 9.77 electrons, and dxy + dx²−y² − (dxz + dyz)/2 − dz² is −0.02, with z along the axis of Vzz. These counts move charge from anions to cations, so they compare only between sites with like neighbours, and to about 0.03 electron. A positive imbalance makes Vzz more positive, but uneven p orbitals, which aren't counted, often outweigh it.", "The isomer shift is against a source in Pt, from the density at the nucleus by a straight line that is fitted to the measured shifts of 12 sites. It misses those by nearly a fifth of their range, so the shift isn't given as a value.", "The remaining notes are on the crystal's structure and ground state.", "Another structure of this formula, one built by analogy with a form of Mg₂Au, in space group Pnma, lies 19 meV per atom below the crystal."]}, "run_times": {"this_property": ["r²SCAN single point with electric field gradients (6 atoms, 4,480 k-points): 32 s on 4 vCPUs (Intel Xeon).", "r²SCAN single point with electric field gradients on a coarser k-mesh as a check (6 atoms, 2,000 k-points): 16 s on 4 vCPUs (Intel Xeon).", "r²SCAN single point (6 atoms, 960 k-points): 12 s on 4 vCPUs (AMD EPYC).", "Together these used 4.0 vCPU-minutes."]}}